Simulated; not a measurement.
{"formula": "V2CuGa", "space_group": "P4/mmm", "property": "magnetic moments under pressure", "method": {"name": "r²SCAN, from cells of slightly less and more volume with the shape and atoms relaxed, at 0 K", "program": "dft", "known_error": "In our tests of r²SCAN on three strongly magnetic metals, the net moment's fall with pressure was within 12% of the measured one in two of them, but three times too small in YFe₂, and in 29 crystals whose d ln m/d ln V was 1 or more, another meta-GGA found no magnetic order in half, and typically differed by a factor of two in the rest."}, "notes": ["r²SCAN can give V, Cr or Mn moments that are too large, or that the real metal lacks, and may then make it far too soft. In one test, on ten metals in which a third or more of the atoms were of those elements and had at least 1 μB, three bulk moduli were 24 to 43% below the measured ones, and the rest within 18%.", "The remaining notes are on the crystal's structure and ground state.", "r²SCAN can give a metal moments that are too large, or that the real one lacks, and can choose the wrong order."], "structure": {"cell": {"a": 3.619, "c": 4.074}, "sites": [["V", "2e", 0, 0.5, 0.5], ["Cu", "1a", 0, 0, 0], ["Ga", "1c", 0.5, 0.5, 0]], "relaxed_in": "r²SCAN", "starting_structure": "a calculated one from the Alexandria database"}, "values": {"log_moment_slope_with_log_volume": 2.08, "hydrostatic_bulk_modulus_GPa": 141}, "ground_state": {"method": "r²SCAN", "program": "dft", "energy_above_hull_meV_per_atom": 0, "magnetic_order": "antiferromagnetic"}, "notes_on_the_results": {"notes": ["With 2% less and more volume (steps of 0.02 in ln V), and the shape and atoms relaxed, in the same magnetic order, the pressure changes by +2.95 and −2.68 GPa, which is a bulk modulus of 141 GPa. Each 1% of volume changes a by 0.37% and c by 0.25%.", "The integral of the spin density's size, which is 0.83 μB per atom, changes by −4.17% when squeezed and by +4.14% when stretched, so d ln m/d ln V is 2.08."]}, "run_times": {"this_property": ["r²SCAN relaxation in a fixed cell, 5 runs (8 atoms, 784 k-points, spin-polarised, 1 step): 9 to 20 s each on 16 vCPUs, summing to 68 s."]}}